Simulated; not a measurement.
{"formula": "ZnMnSnO4", "space_group": "P4_122", "property": "Mössbauer parameters", "of": {"nucleus": "119Sn"}, "method": {"name": "r²SCAN", "program": "dft", "known_error": "In our tests its isomer shifts missed 27 measured ones by 0.12 mm/s on average, and its splittings were typically a quarter off, and too large for tin(II)."}, "notes": ["Those differ slightly, which adds to the error of any difference between the runs, and can by itself fail a check.", "The parameters are for atoms at rest. Velocities are for the γ ray of 23.87 keV. They are calculated without the U, on the structure and in the magnetic order that r²SCAN+U gave. The splitting has the sign of eQVzz, for the excited level's tabulated quadrupole moment Q of −132 mb (Stone, IAEA, INDC(NDS)-0833, 2021).", "The hyperfine field rests on the calculated magnetic order, leaves out its orbital and dipolar parts, and isn't given as a value. At Sb in Pd₂MnSb it was 15% too large (Phys. Rev. C 13, OSTI 7362589).", "The isomer shift is against CaSnO₃ or SnO₂, from the density at the nucleus by a straight line that is fitted to the measured shifts of 27 sites. How well it ranks similar crystals hasn't been tested.", "Spin–orbit coupling is left out, which can move the gradients at and beside Sn. In our tests it moved some heavy elements' by next to nothing, and Bi's in Bi₂Se₃ by over half.", "The gradients are those of the magnetic state, whose order, uneven filling of the orbitals or slight distortion can give a site a gradient or an asymmetry that the structure's symmetry forbids.", "The remaining notes are on the crystal's structure and ground state.", "In our tests on oxides of divalent Mn or Ni, the gap in r²SCAN with a U was mostly too narrow, by up to 1.8 eV.", "r²SCAN+U can choose the wrong magnetic order, or give one to a crystal that really has none."], "structure": {"cell": {"a": 6.229, "c": 8.743}, "sites": [["Zn", "4a", 0, 0.2292, 0], ["Mn", "4c", 0.2506, 0.2506, 0.375], ["Sn", "4b", 0.5, 0.2383, 0], ["O", "8d", 0.0204, 0.2562, 0.7585], ["O", "8d", 0.259, 0.4763, 0.987]], "relaxed_in": "r²SCAN+U (U = 1.7 eV on Mn)", "starting_structure": "a calculated one from the Open Quantum Materials Database"}, "values": {"sites": {"Sn": {"isomer_shift_mm_per_s": 0.25, "quadrupole_splitting_mm_per_s": 0.4, "Vzz_1e21_V_per_m2": -4.5, "asymmetry": 0.67, "Vzz_axis": "at 48° to its shortest bond (to O)", "contact_hyperfine_field_T": null}}}, "ground_state": {"method": "r²SCAN+U", "program": "dft", "energy_above_hull_meV_per_atom": 0, "magnetic_order": "antiferromagnetic"}, "notes_on_the_results": {"notes": ["At Sn the calculation gives a contact hyperfine field of zero.", "By Löwdin's projections, Sn's valence shell holds 0.86 s and 1.53 p electrons, of which the p orbital along the axis of Vzz holds 0.52 electrons, and the two across it 0.51 each on average. These counts move charge from anions to cations, so they compare only between sites with like neighbours, and to about 0.03 electron. In our tests an imbalance of under 0.2 electron followed the gradient poorly. In a few test crystals an s electron was worth about +3.6 mm/s of shift, and a p electron −0.4."]}, "run_times": {"this_property": ["r²SCAN single point (28 atoms, 36 k-points, spin-polarised): 45 s on 4 vCPUs (AMD EPYC).", "r²SCAN single point (28 atoms, 108 k-points, spin-polarised): 28 s on 16 vCPUs (AMD EPYC).", "r²SCAN single point with electric field gradients (28 atoms, 108 k-points, spin-polarised): 43 s on 16 vCPUs (AMD EPYC).", "r²SCAN single point (28 atoms, 108 k-points, spin-polarised): 55 s on 16 vCPUs (AMD EPYC).", "Together these used 37 vCPU-minutes."]}}